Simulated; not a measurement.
{"formula": "C22H32N4O4", "space_group": "P-1", "property": "spin–orbit splittings at the band edges", "method": {"name": "r²SCAN with spin–orbit coupling", "program": "dft", "known_error": "In our tests on 11 semiconductors with no atom heavier than tellurium, r²SCAN's split-off energies were typically 5% under the measured ones (in Carrier and Wei, arXiv:cond-mat/0403409), while its gaps are usually too narrow, and its spin splittings have had only one test against measurement (Sakano et al., arXiv:1205.3005)."}, "notes": ["The bands, and so the gap, were made self-consistent with spin–orbit coupling, with no atom moved.", "The crystal has an inversion, which with time reversal keeps every level twofold, so no band's spins are split.", "Coordinates of k are in the reciprocal axes of the conventional cell.", "The remaining notes are on the crystal's structure and ground state.", "In a crystal of molecules, the gap in r²SCAN+rVV10 was typically 35 to 45% narrower than by G₀W₀ in our tests."], "values": {"r²SCAN_gap_without_the_coupling_eV": 3.52, "r²SCAN_gap_with_the_coupling_eV": 3.52, "valence_top_at": "near k = (0, 0.42, −0.25)", "conduction_bottom_at": "zone-boundary point k = (0, 0.5, 0)", "valence_spin_splitting_meV": 0, "valence_spin_splitting_coefficient_α_eV_Å": 0, "conduction_spin_splitting_meV": 0, "conduction_spin_splitting_coefficient_α_eV_Å": 0}, "structure": {"cell": {"a": 4.97, "b": 8.796, "c": 12.317, "alpha": 105.65, "beta": 91.33, "gamma": 89.87}, "sites": [["C", "2i", 0.0477, 0.366, 0.3183], ["C", "2i", 0.0898, 0.8737, 0.8204], ["C", "2i", 0.0774, 0.808, 0.4448], ["C", "2i", 0.1302, 0.7158, 0.7666], ["C", "2i", 0.1299, 0.0462, 0.2106], ["C", "2i", 0.1837, 0.6435, 0.3999], ["C", "2i", 0.2653, 0.2867, 0.3503], ["C", "2i", 0.3048, 0.128, 0.2972], ["C", "2i", 0.3482, 0.3596, 0.0071], ["C", "2i", 0.352, 0.5116, 0.1028], ["C", "2i", 0.3881, 0.3961, 0.8946], ["H", "2i", 0.1414, 0.1873, 0.552], ["H", "2i", 0.1998, 0.4398, 0.6233], ["H", "2i", 0.1493, 0.8805, 0.3919], ["H", "2i", 0.1598, 0.8575, 0.53], ["H", "2i", 0.1591, 0.2955, 0.0055], ["H", "2i", 0.2265, 0.9367, 0.8873], ["H", "2i", 0.1836, 0.5869, 0.0915], ["H", "2i", 0.2194, 0.4703, 0.8804], ["H", "2i", 0.2164, 0.1899, 0.8013], ["H", "2i", 0.3027, 0.655, 0.7899], ["H", "2i", 0.3419, 0.8476, 0.1776], ["H", "2i", 0.3258, 0.485, 0.1836], ["H", "2i", 0.4137, 0.274, 0.7279], ["H", "2i", 0.4017, 0.3477, 0.4175], ["H", "2i", 0.4753, 0.0669, 0.3221], ["H", "2i", 0.5108, 0.281, 0.0199], ["O", "2i", 0.1603, 0.8924, 0.157], ["O", "2i", 0.4294, 0.6196, 0.3912], ["N", "2i", -0.0029, 0.5279, 0.3691], ["N", "2i", 0.3945, 0.2479, 0.8031]], "relaxed_in": "r²SCAN+rVV10", "starting_structure": "a measured one from the Crystallography Open Database"}, "ground_state": {"method": "r²SCAN+rVV10", "program": "dft", "energy_above_hull_meV_per_atom": 117, "magnetic_order": "none"}, "notes_on_the_results": {"notes": ["Without the coupling, neither edge is a threefold level that lies clear of the other bands, so no split-off energy is given.", "The remaining notes are on the crystal's structure and ground state.", "Its volume ends 5% smaller than in the measured structure from which it began. The calculation leaves out thermal and zero-point expansion."]}, "run_times": {"this_property": ["r²SCAN single point, 2 runs (62 atoms): 8 s (24 k-points) and 17 s (90 k-points) on 16 vCPUs (AMD EPYC).", "r²SCAN single point with band energies, 2 runs (62 atoms, 24 k-points): 11 s (bands at 18 k-points) and 26 s (bands at 81 k-points) on 16 vCPUs (AMD EPYC).", "r²SCAN+SOC single point with band energies (62 atoms, 24 k-points, with a search for the band edges over many further k-points): 24 s on 16 vCPUs (AMD EPYC).", "Together these used 23 vCPU-minutes."]}}